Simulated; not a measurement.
{"formula": "C7H8O5", "space_group": "C2/c", "property": "Bader charges", "method": {"name": "r²SCAN+rVV10, with Bader's analysis of the density", "program": "our DFT code", "known_error": "In our tests on over 100 crystals, our DFT code's and VASP's mean charges of an element differed by 0.01 e in the median, and by about 0.3 e at most, in perchlorates, where our DFT code's match a calculation with all the electrons."}, "notes": ["Sites are numbered by element in the order of the structure's list, and are given only where an element's atoms differ by 0.05 e or more.", "A Bader charge is not an oxidation state: in a salt it's usually smaller, and in an alloy it also counts how the atoms share the space.", "Our own script averages the atoms' charges, and gives any maximum of the density on a bond between two like atoms of a non-metal or metalloid to those atoms.", "The remaining notes are on the crystal's structure and ground state.", "In a crystal of molecules, the gap in r²SCAN+rVV10 was typically 35 to 45% narrower than by G₀W₀ in our tests."], "structure": {"cell": {"a": 6.228, "b": 15.521, "c": 7.539, "beta": 108.72}, "sites": [["C", "4e", 0, 0.0728, 0.25], ["C", "8f", 0.1003, 0.2066, 0.7096], ["C", "8f", 0.2065, 0.0253, 0.2373], ["C", "8f", 0.2378, 0.127, 0.7757], ["H", "8f", 0.0353, 0.2083, 0.5569], ["H", "8f", 0.2053, 0.2631, 0.7606], ["H", "8f", 0.1687, 0.4779, 0.6225], ["H", "8f", 0.2211, 0.4379, 0.8528], ["O", "4e", 0, 0.1509, 0.25], ["O", "8f", 0.105, 0.3799, 0.0806], ["O", "8f", 0.1503, 0.0593, 0.6607]], "relaxed_in": "r²SCAN+rVV10", "starting_structure": "a measured one from the Crystallography Open Database"}, "values": {"mean_charges_e": {"C": 0.73, "H": 0.11, "O": -1.19}, "charges_of_unlike_sites_e": {"C1": 1.07, "C2": 0.01, "C3": 0.4, "C4": 1.6, "O1": -1.19, "O2": -1.24, "O3": -1.14}, "mean_basin_volumes_Å3": {"C": 7.1, "H": 5.6, "O": 15.5}}, "ground_state": {"method": "r²SCAN+rVV10", "program": "our DFT code", "energy_above_hull_meV_per_atom": 232, "magnetic_order": "none"}, "notes_on_the_results": {"notes": ["The remaining notes are on the crystal's structure and ground state.", "Its volume ends 7% smaller than in the measured structure from which it began. The calculation leaves out thermal and zero-point expansion."]}, "run_times": {"this_property": ["Our DFT code, r²SCAN+rVV10 single point with Bader charges (40 atoms, 120 k-points): 14 s on 16 vCPUs (AMD EPYC)."]}}